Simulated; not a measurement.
{"material": "CoAl on ZnO(10-10)", "family": "contacts to zinc oxide and gallium oxide", "design": {"semiconductor": "ZnO", "face": "(10-10)", "contact": "CoAl"}, "name": "CoAl on ZnO(10-10)", "semiconductor": "ZnO", "semiconductor_face": "(10-10)", "contact": "CoAl", "contact_structure": "CsCl type", "contact_space_group": "Pm-3m", "spin": "none, so any magnetic order is left out", "terminating_element": null, "segregated_element": null, "method": "Periodic cells of alternating semiconductor and contact, each with two interfaces and its own orientation of the contact, which takes the strain. The learned potential PET-MAD chose each cell's endings and arrangement. Our DFT code then relaxed all but the semiconductor's middle in r²SCAN (PAW, 480 eV). A barrier joins r²SCAN's Fermi level to the bulk's HSE06 band edges through the electrostatic potential in that middle, with spin–orbit coupling in the valence edge. It and the interface energy are means of the cell's two interfaces. The interface energy is against the bulk semiconductor and the strained contact, whose strain energy is the learned potential's, at the chemical potentials given, which are in the middle of any range that is left free, and against the pure element for any added atoms. That with no reservoir has each cell at the potentials that favour it least, of those that the two crystals allow. A relaxation has settled once its forces are under 0.12 eV/Å and the next step promises under 0.03 eV, or once they are under 0.35 eV/Å and two steps have gained under 0.03 eV.", "check_against_measurements": {"summary": "This method failed its comparison with measurements on such contacts. Against published electron barriers of 28 contacts on ZnO and β-Ga₂O₃, it was 0.57 eV off (root mean square), and 0.28 eV too low on average. The difference between two contacts was 0.75 eV off, which is worse than the 0.25 eV of predicting none, as it makes barriers vary with the metal far more than measured ones do. Compounds and interface energies are unchecked. That comparison came before the search was made to favour stoichiometric faces, and a rerun of most of its cases was still worse than predicting none. The calculated gaps of ZnO and β-Ga₂O₃ are only 2.50 and 4.19 eV, against a measured 3.35 (as quoted in Allen's thesis, University of Canterbury, 2008) and 4.88 (as quoted by Mock et al., Physical Review B 96, 245205, 2017), so hole barriers are probably too low. So these values are this method's, and aren't known to be a real contact's.", "properties": {}}, "notes": ["every interface is clean and at 0 K; the search lets the outer 3 to 4 Å of each crystal mix, which for a reactive metal can take up most or all of the contact, as that may be only 11 Å thick", "the search is short and can miss the lowest arrangement, and the barriers have no image lowering or band bending", "the k-mesh is shifted to leave out the zone's centre, so states at a band's very edge aren't sampled; a negative barrier means that the Fermi level lies in the band, and its size is rough", "VASP supplied the band edges' small steps from the k-mesh to the true extrema, and the spin–orbit shift", "in choosing the cells, any more or less O than a stoichiometric face has was priced at whichever end of the semiconductor's range of chemical potentials favours it least"], "caution": "Some of these results are doubtful; see the notes after them.", "electron_barrier_eV": -0.12, "hole_barrier_eV": 2.62, "hse06_band_gap_eV": 2.5, "interface_energy_J_per_m2": -0.57, "interface_energy_with_no_reservoir_J_per_m2": 0.92, "values_are": "means over the cells", "cells_without_a_result": 0, "barrier_standard_error_eV": 0.22, "barrier_standard_error_is": "from the difference between a cell's two interfaces", "chemical_potentials_against_the_elements_eV": {"Zn": -1.64, "O": -1.64, "Co": -0.54, "Al": -0.54}, "cells": [{"contact_face": "(100)", "contact_strains_percent": [-2.3, -6.9], "area_angstrom2": 50.8, "formula": "Al36Co28O48Zn45", "electron_barrier_eV": -0.1, "hole_barrier_eV": 2.6, "interface_energy_J_per_m2": -0.68, "rough_electron_barriers_at_the_semiconductors_upper_and_lower_faces_from_the_field_in_its_middle_eV": [0.52, -0.72], "k_mesh": [4, 4, 1], "largest_force_eV_per_angstrom": 0.066, "relaxation_settled": true, "thickest_mixed_layer_angstrom": 1.9, "contact_atoms": 64, "contact_atoms_over_3.6_angstrom_from_the_semiconductors": 34, "structure_from_the_learned_potential": {"lattice_angstrom": [[3.239, 5.226, 0.0], [-6.478, 5.226, 0.0], [2.699, 0.657, 36.233]], "species": ["Al", "Al", "Al", "Al", "Al", "Al", "Al", "Co", "Co", "Co", "Co", "Co", "Co", "Co", "Zn", "Al", "Zn", "Al", "Al", "Al", "Al", "O", "O", "Al", "O", "O", "O", "O", "Zn", "Zn", "Zn", "Zn", "O", "O", "O", "Zn", "Zn", "O", "O", "O", "Zn", "Zn", "Zn", "Zn", "O", "Zn", "O", "Zn", "O", "Zn", "O", "Zn", "O", "Zn", "O", "Zn", "O", "Zn", "O", "Zn", "O", "Zn", "O", "Zn", "O", "Zn", "O", "Zn", "O", "Zn", "O", "Zn", "O", "Zn", "O", "Zn", "O", "Zn", "O", "Zn", "O", "Zn", "O", "Zn", "O", "Zn", "O", "Zn", "O", "Zn", "O", "Zn", "Zn", "Zn", "O", "O", "O", "Zn", "O", "O", "O", "Zn", "Zn", "Zn", "Zn", "Zn", "Zn", "Al", "Al", "O", "O", "O", "O", "O", "O", "Al", "Al", "Al", "Al", "Al", "Al", "Al", "Co", "Co", "Co", "Co", "Co", "Co", "Co", "Al", "Al", "Al", "Al", "Al", "Al", "Al", "Co", "Co", "Co", "Co", "Co", "Co", "Co", "Al", "Al", "Al", "Al", "Al", "Al", "Al", "Co", "Co", "Co", "Co", "Co", "Co", "Co"], "cartesian_positions_angstrom": [[0.094, 5.265, -14.744], [-1.307, 7.51, -14.743], [-2.209, 3.77, -14.733], [-3.621, 6.019, -14.711], [1.48, 3.017, -14.706], [-0.808, 1.538, -14.69], [-2.692, 9.76, -14.687], [-4.049, 4.159, -13.285], [0.521, 7.103, -13.278], [-0.333, 3.421, -13.24], [-3.159, 7.851, -13.224], [-1.735, 5.649, -13.225], [1.889, 4.912, -13.19], [-5.426, 6.404, -13.024], [-2.722, 9.728, -11.822], [-1.304, 7.611, -11.82], [-2.213, 3.722, -11.799], [1.527, 3.074, -11.768], [-0.95, 1.593, -11.743], [-3.417, 5.888, -11.677], [0.011, 5.287, -11.686], [-1.491, 2.47, -10.216], [-1.489, 7.906, -10.099], [-5.215, 6.231, -9.924], [1.475, 2.773, -9.941], [-0.042, 5.376, -9.885], [-3.552, 5.71, -9.804], [-6.428, 5.274, -9.224], [-3.108, 8.458, -9.297], [-0.247, 3.582, -9.252], [0.093, 7.225, -9.206], [-3.246, 5.129, -7.774], [-3.204, 3.126, -7.578], [-0.006, 3.249, -7.357], [-3.248, 8.409, -7.365], [-3.259, 10.395, -7.271], [0.009, 5.151, -7.048], [-1.718, 5.81, -6.657], [-4.768, 5.766, -6.617], [1.632, 5.888, -6.457], [-1.594, 7.81, -6.552], [-1.656, 2.637, -6.48], [-4.842, 7.729, -6.512], [-1.646, 5.257, -4.658], [-1.62, 3.283, -4.66], [-4.841, 5.211, -4.668], [-1.611, 8.452, -4.703], [1.628, 5.184, -4.558], [1.614, 3.222, -4.687], [-3.239, 2.62, -3.74], [0.0, 5.866, -3.74], [-3.239, 7.846, -3.74], [-3.239, 5.866, -3.74], [0.0, 2.62, -3.74], [0.0, 0.64, -3.74], [0.0, 5.233, -1.87], [0.0, 3.253, -1.87], [-3.239, 5.233, -1.87], [-3.239, 3.253, -1.87], [0.0, 0.008, -1.87], [-3.239, 8.479, -1.87], [-1.619, 2.62, -0.935], [1.619, 5.866, -0.935], [-1.619, 7.846, -0.935], [-1.619, 5.866, -0.935], [1.619, 2.62, -0.935], [-4.858, 5.866, -0.935], [1.619, 5.233, 0.935], [1.619, 3.253, 0.935], [-1.619, 5.233, 0.935], [-1.619, 3.253, 0.935], [-4.858, 5.233, 0.935], [-1.619, 8.479, 0.935], [0.0, 2.62, 1.87], [0.0, 0.64, 1.87], [-3.239, 2.62, 1.87], [0.0, 5.866, 1.87], [-3.239, 7.846, 1.87], [-3.239, 5.866, 1.87], [0.0, 0.008, 3.74], [-3.239, 8.479, 3.74], [0.0, 5.233, 3.74], [0.0, 3.253, 3.74], [-3.239, 5.233, 3.74], [-3.239, 3.253, 3.74], [1.605, 2.616, 4.635], [-4.85, 5.87, 4.661], [-1.624, 2.648, 4.7], [1.616, 5.886, 4.653], [-1.603, 7.827, 4.648], [-1.616, 5.846, 4.698], [1.565, 5.279, 6.493], [-4.795, 5.238, 6.508], [-1.582, 5.218, 6.566], [-1.584, 8.488, 6.52], [1.541, 3.273, 6.523], [-1.651, 3.237, 6.596], [-3.23, 7.876, 7.255], [0.028, 0.653, 7.354], [-3.188, 5.886, 7.454], [-0.007, 5.939, 7.52], [-0.085, 2.647, 7.601], [-3.28, 2.777, 7.76], [2.966, 5.092, 9.085], [1.736, 3.186, 9.206], [0.314, 5.216, 9.281], [-3.514, 6.407, 9.362], [-3.408, 3.44, 10.134], [-0.316, 2.43, 10.287], [-3.391, 5.123, 10.771], [-0.208, 0.762, 10.845], [-1.864, 2.933, 10.957], [-0.189, 5.529, 11.136], [-1.489, 7.997, 11.194], [1.036, 3.106, 11.312], [-0.898, 6.656, 12.37], [0.461, 4.472, 12.48], [-3.251, 5.214, 12.579], [-0.418, 0.661, 12.634], [-2.234, 8.831, 12.654], [-4.671, 7.486, 12.735], [-1.845, 2.943, 12.769], [-2.755, 7.02, 14.056], [-5.069, 5.542, 14.061], [-1.379, 4.827, 14.083], [2.342, 4.084, 14.086], [0.935, 6.291, 14.093], [-3.678, 3.313, 14.142], [-0.01, 2.567, 14.174], [-0.91, 6.67, 15.598], [0.475, 4.439, 15.601], [-2.302, 8.904, 15.602], [-3.221, 5.178, 15.604], [-4.602, 7.419, 15.603], [-0.45, 0.7, 15.613], [-1.843, 2.943, 15.632], [-2.761, 7.042, 17.084], [2.332, 4.061, 17.088], [0.938, 6.295, 17.102], [-3.691, 3.312, 17.097], [-5.071, 5.551, 17.087], [0.018, 2.568, 17.094], [-1.373, 4.812, 17.101], [-3.226, 5.178, 18.562], [-4.609, 7.417, 18.556], [0.478, 4.43, 18.564], [-0.913, 6.674, 18.563], [-2.299, 8.912, 18.561], [-0.443, 0.699, 18.561], [-1.836, 2.942, 18.564], [-2.765, 7.043, 20.028], [2.337, 4.052, 20.027], [0.939, 6.298, 20.024], [-3.696, 3.312, 20.035], [-5.062, 5.557, 20.04], [0.022, 2.564, 20.024], [-1.379, 4.814, 20.033]]}, "structure_relaxed_in_r2scan": {"lattice_angstrom": [[3.239, 5.226, 0.0], [-6.478, 5.226, 0.0], [2.705, 0.652, 36.254]], "species": ["Al", "Al", "Al", "Al", "Al", "Al", "Al", "Co", "Co", "Co", "Co", "Co", "Co", "Co", "Zn", "Al", "Zn", "Al", "Al", "Al", "Al", "O", "O", "Al", "O", "O", "O", "O", "Zn", "Zn", "Zn", "Zn", "O", "O", "O", "Zn", "Zn", "O", "O", "O", "Zn", "Zn", "Zn", "Zn", "O", "Zn", "O", "Zn", "O", "Zn", "O", "Zn", "O", "Zn", "O", "Zn", "O", "Zn", "O", "Zn", "O", "Zn", "O", "Zn", "O", "Zn", "O", "Zn", "O", "Zn", "O", "Zn", "O", "Zn", "O", "Zn", "O", "Zn", "O", "Zn", "O", "Zn", "O", "Zn", "O", "Zn", "O", "Zn", "O", "Zn", "O", "Zn", "Zn", "Zn", "O", "O", "O", "Zn", "O", "O", "O", "Zn", "Zn", "Zn", "Zn", "Zn", "Zn", "Al", "Al", "O", "O", "O", "O", "O", "O", "Al", "Al", "Al", "Al", "Al", "Al", "Al", "Co", "Co", "Co", "Co", "Co", "Co", "Co", "Al", "Al", "Al", "Al", "Al", "Al", "Al", "Co", "Co", "Co", "Co", "Co", "Co", "Co", "Al", "Al", "Al", "Al", "Al", "Al", "Al", "Co", "Co", "Co", "Co", "Co", "Co", "Co"], "cartesian_positions_angstrom": [[0.089, 5.27, -14.745], [-1.313, 7.517, -14.739], [-2.216, 3.77, -14.729], [-3.631, 6.023, -14.709], [1.473, 3.02, -14.704], [-0.813, 1.546, -14.681], [-2.699, 9.766, -14.688], [-4.06, 4.16, -13.292], [0.512, 7.104, -13.27], [-0.333, 3.43, -13.236], [-3.166, 7.856, -13.223], [-1.744, 5.655, -13.243], [1.881, 4.918, -13.201], [-5.431, 6.417, -13.036], [-2.728, 9.751, -11.844], [-1.316, 7.622, -11.823], [-2.213, 3.732, -11.83], [1.526, 3.078, -11.777], [-0.949, 1.597, -11.757], [-3.436, 5.878, -11.693], [0.001, 5.292, -11.694], [-1.474, 2.46, -10.215], [-1.497, 7.888, -10.097], [-5.223, 6.231, -9.92], [1.49, 2.773, -9.944], [-0.047, 5.375, -9.883], [-3.564, 5.701, -9.802], [-6.43, 5.274, -9.213], [-3.107, 8.467, -9.295], [-0.234, 3.575, -9.261], [0.103, 7.241, -9.228], [-3.241, 5.133, -7.818], [-3.2, 3.13, -7.584], [0.003, 3.272, -7.356], [-3.243, 8.42, -7.355], [-3.259, 10.408, -7.275], [0.014, 5.185, -7.099], [-1.719, 5.812, -6.66], [-4.755, 5.774, -6.618], [1.63, 5.905, -6.45], [-1.587, 7.815, -6.559], [-1.649, 2.655, -6.486], [-4.84, 7.733, -6.519], [-1.65, 5.262, -4.68], [-1.622, 3.288, -4.649], [-4.836, 5.213, -4.69], [-1.61, 8.454, -4.695], [1.628, 5.188, -4.575], [1.615, 3.224, -4.678], [-3.239, 2.62, -3.74], [0.0, 5.866, -3.74], [-3.239, 7.846, -3.74], [-3.239, 5.866, -3.74], [0.0, 2.62, -3.74], [0.0, 0.64, -3.74], [0.0, 5.233, -1.87], [0.0, 3.253, -1.87], [-3.239, 5.233, -1.87], [-3.239, 3.253, -1.87], [0.0, 0.008, -1.87], [-3.239, 8.479, -1.87], [-1.619, 2.62, -0.935], [1.619, 5.866, -0.935], [-1.619, 7.846, -0.935], [-1.619, 5.866, -0.935], [1.619, 2.62, -0.935], [-4.858, 5.866, -0.935], [1.619, 5.233, 0.935], [1.619, 3.253, 0.935], [-1.619, 5.233, 0.935], [-1.619, 3.253, 0.935], [-4.858, 5.233, 0.935], [-1.619, 8.479, 0.935], [0.0, 2.62, 1.87], [0.0, 0.64, 1.87], [-3.239, 2.62, 1.87], [0.0, 5.866, 1.87], [-3.239, 7.846, 1.87], [-3.239, 5.866, 1.87], [0.0, 0.008, 3.74], [-3.239, 8.479, 3.74], [0.0, 5.233, 3.74], [0.0, 3.253, 3.74], [-3.239, 5.233, 3.74], [-3.239, 3.253, 3.74], [1.606, 2.615, 4.647], [-4.852, 5.872, 4.643], [-1.623, 2.652, 4.724], [1.615, 5.895, 4.637], [-1.603, 7.826, 4.668], [-1.616, 5.847, 4.683], [1.565, 5.296, 6.494], [-4.803, 5.241, 6.508], [-1.587, 5.215, 6.572], [-1.6, 8.497, 6.518], [1.544, 3.3, 6.485], [-1.639, 3.239, 6.606], [-3.246, 7.907, 7.31], [0.025, 0.688, 7.336], [-3.2, 5.906, 7.418], [-0.016, 5.948, 7.503], [-0.037, 2.674, 7.604], [-3.291, 2.772, 7.762], [2.949, 5.138, 9.074], [1.78, 3.184, 9.301], [0.308, 5.23, 9.28], [-3.531, 6.344, 9.334], [-3.412, 3.425, 10.152], [-0.303, 2.419, 10.321], [-3.386, 5.113, 10.78], [-0.188, 0.751, 10.868], [-1.857, 2.927, 10.963], [-0.187, 5.526, 11.136], [-1.492, 7.993, 11.209], [1.056, 3.112, 11.315], [-0.901, 6.649, 12.386], [0.467, 4.478, 12.494], [-3.247, 5.213, 12.596], [-0.418, 0.656, 12.66], [-2.234, 8.831, 12.668], [-4.662, 7.479, 12.748], [-1.844, 2.941, 12.781], [-2.75, 7.019, 14.057], [-5.066, 5.539, 14.077], [-1.371, 4.828, 14.079], [2.34, 4.08, 14.09], [0.931, 6.289, 14.094], [-3.675, 3.312, 14.136], [-0.005, 2.567, 14.159], [-0.907, 6.67, 15.587], [0.474, 4.436, 15.59], [-2.299, 8.899, 15.589], [-3.216, 5.175, 15.593], [-4.604, 7.422, 15.59], [-0.45, 0.702, 15.602], [-1.839, 2.942, 15.619], [-2.76, 7.041, 17.066], [2.332, 4.06, 17.078], [0.938, 6.295, 17.099], [-3.69, 3.311, 17.091], [-5.07, 5.55, 17.072], [0.02, 2.567, 17.093], [-1.373, 4.81, 17.093], [-3.225, 5.18, 18.566], [-4.603, 7.417, 18.56], [0.479, 4.43, 18.569], [-0.918, 6.675, 18.568], [-2.299, 8.908, 18.562], [-0.441, 0.698, 18.567], [-1.836, 2.941, 18.572], [-2.767, 7.044, 20.043], [2.338, 4.051, 20.041], [0.937, 6.296, 20.039], [-3.698, 3.313, 20.049], [-5.063, 5.556, 20.051], [0.025, 2.564, 20.036], [-1.38, 4.812, 20.044]]}}, {"contact_face": "(210)", "contact_strains_percent": [0.5, -5.5], "area_angstrom2": 67.7, "formula": "Al41Co35O72Zn71", "electron_barrier_eV": -0.15, "hole_barrier_eV": 2.65, "interface_energy_J_per_m2": 0.62, "rough_electron_barriers_at_the_semiconductors_upper_and_lower_faces_from_the_field_in_its_middle_eV": [-0.07, -0.24], "k_mesh": [4, 2, 1], "largest_force_eV_per_angstrom": 0.077, "relaxation_settled": true, "thickest_mixed_layer_angstrom": 0.7, "contact_atoms": 76, "contact_atoms_over_3.6_angstrom_from_the_semiconductors": 43, "structure_from_the_learned_potential": {"lattice_angstrom": [[3.239, 5.226, 0.0], [-9.716, 5.226, 0.0], [-5.175, 0.838, 38.557]], "species": ["Co", "Co", "Co", "Co", "Al", "Al", "Al", "Al", "Co", "Co", "Co", "Co", "Al", "Al", "Al", "Al", "Co", "Co", "Co", "Co", "Al", "Al", "Al", "Zn", "O", "Zn", "O", "Al", "Zn", "O", "O", "Al", "O", "O", "O", "Zn", "Zn", "Zn", "Zn", "O", "O", "O", "O", "Zn", "O", "Zn", "Zn", "Zn", "O", "O", "Zn", "Zn", "O", "Zn", "O", "Zn", "O", "O", "O", "O", "Zn", "Zn", "Zn", "Zn", "Zn", "O", "Zn", "O", "Zn", "O", "Zn", "O", "Zn", "O", "Zn", "O", "Zn", "O", "Zn", "O", "Zn", "O", "Zn", "O", "Zn", "O", "Zn", "O", "Zn", "O", "Zn", "O", "Zn", "O", "Zn", "O", "Zn", "O", "Zn", "O", "Zn", "O", "Zn", "O", "Zn", "O", "Zn", "O", "Zn", "O", "Zn", "O", "Zn", "O", "Zn", "O", "Zn", "O", "Zn", "O", "Zn", "O", "Zn", "O", "Zn", "O", "Zn", "O", "Zn", "Zn", "Zn", "Zn", "O", "O", "O", "O", "O", "Zn", "O", "Zn", "Zn", "O", "O", "Zn", "Zn", "O", "Zn", "Zn", "Zn", "O", "O", "O", "O", "Zn", "Zn", "O", "O", "Zn", "Zn", "O", "Zn", "O", "Al", "Zn", "O", "Zn", "O", "O", "Zn", "Al", "Al", "Al", "Co", "Co", "Co", "Al", "Al", "Al", "Al", "Co", "Co", "Co", "Co", "Al", "Al", "Al", "Al", "Co", "Co", "Co", "Co", "Al", "Al", "Al", "Al", "Co", "Co", "Co", "Co", "Al", "Al", "Al", "Al", "Co", "Co", "Co", "Co", "Al", "Al", "Al", "Al", "Co", "Co", "Co", "Co", "Al", "Al", "Al", "Al"], "cartesian_positions_angstrom": [[0.845, 3.562, -16.822], [-1.603, 4.886, -16.812], [-6.434, 7.495, -16.803], [-4.02, 6.209, -16.791], [0.597, 5.79, -16.156], [-6.674, 9.725, -16.128], [-4.247, 8.432, -16.057], [-1.83, 7.144, -16.089], [-2.843, 2.805, -15.581], [-0.433, 1.495, -15.518], [-7.714, 5.445, -15.459], [-5.314, 4.157, -15.468], [-7.957, 7.648, -14.863], [-3.16, 5.012, -14.846], [-0.666, 3.706, -14.85], [-5.484, 6.41, -14.798], [-0.97, 5.909, -14.313], [1.523, 4.672, -14.27], [-5.823, 8.649, -14.166], [-3.26, 7.374, -14.047], [-2.233, 1.654, -13.515], [-6.908, 4.651, -13.275], [0.229, 0.617, -13.269], [-2.413, 5.823, -12.459], [-3.082, 2.874, -12.373], [-7.537, 8.576, -12.338], [-8.047, 5.659, -12.224], [-4.844, 3.079, -12.221], [-4.781, 7.602, -12.231], [-5.454, 4.775, -12.178], [-0.754, 1.911, -12.353], [-1.511, 3.4, -11.755], [1.671, 3.285, -10.413], [-4.894, 8.318, -10.389], [-4.884, 3.03, -10.345], [-8.113, 5.116, -10.353], [-4.959, 5.108, -10.253], [1.607, 5.182, -10.026], [-1.679, 5.418, -10.174], [-1.532, 3.326, -10.007], [0.044, 0.6, -9.367], [-0.001, 5.888, -9.295], [-6.553, 5.773, -9.353], [-6.491, 7.745, -9.377], [-3.384, 5.782, -9.287], [-3.317, 7.774, -9.343], [0.146, 2.561, -9.318], [-3.251, 2.637, -9.285], [-6.478, 8.436, -7.543], [-3.247, 8.429, -7.512], [-6.456, 10.416, -7.444], [-6.494, 5.186, -7.449], [0.05, 3.22, -7.48], [-0.008, 5.194, -7.394], [-3.251, 3.22, -7.438], [-3.28, 5.192, -7.387], [-1.637, 5.835, -6.538], [1.638, 5.842, -6.557], [-8.098, 5.837, -6.537], [-4.9, 5.845, -6.524], [-1.594, 2.602, -6.542], [-4.872, 7.821, -6.541], [-1.643, 7.815, -6.518], [-8.062, 7.816, -6.514], [-1.621, 5.219, -4.638], [-1.616, 3.241, -4.69], [1.621, 5.235, -4.653], [1.624, 3.254, -4.682], [-4.862, 5.225, -4.638], [-4.861, 3.247, -4.68], [-8.097, 5.223, -4.643], [-4.859, 8.47, -4.697], [-3.239, 2.62, -3.74], [0.0, 5.866, -3.74], [0.0, 2.62, -3.74], [0.0, 0.64, -3.74], [-3.239, 7.846, -3.74], [-3.239, 5.866, -3.74], [-6.478, 7.846, -3.74], [-6.478, 5.866, -3.74], [0.0, 5.233, -1.87], [0.0, 3.253, -1.87], [0.0, 0.008, -1.87], [-6.478, 8.479, -1.87], [-3.239, 5.233, -1.87], [-3.239, 3.253, -1.87], [-6.478, 5.233, -1.87], [-3.239, 8.479, -1.87], [-1.619, 2.62, -0.935], [1.619, 5.866, -0.935], [1.619, 2.62, -0.935], [-8.097, 5.866, -0.935], [-4.858, 2.62, -0.935], [-1.619, 5.866, -0.935], [-4.858, 7.846, -0.935], [-4.858, 5.866, -0.935], [1.619, 5.233, 0.935], [1.619, 3.253, 0.935], [-8.097, 5.233, 0.935], [-4.858, 8.479, 0.935], [-1.619, 5.233, 0.935], [-1.619, 3.253, 0.935], [-4.858, 5.233, 0.935], [-4.858, 3.253, 0.935], [0.0, 2.62, 1.87], [0.0, 0.64, 1.87], [-6.478, 7.846, 1.87], [-6.478, 5.866, 1.87], [-3.239, 2.62, 1.87], [0.0, 5.866, 1.87], [-3.239, 7.846, 1.87], [-3.239, 5.866, 1.87], [0.0, 0.008, 3.74], [-6.478, 8.479, 3.74], [-6.478, 5.233, 3.74], [-3.239, 8.479, 3.74], [0.0, 5.233, 3.74], [0.0, 3.253, 3.74], [-3.239, 5.233, 3.74], [-3.239, 3.253, 3.74], [1.618, 2.615, 4.657], [-8.101, 5.86, 4.686], [-4.859, 7.853, 4.664], [-4.857, 5.873, 4.668], [-1.616, 2.614, 4.65], [1.617, 5.859, 4.68], [-4.859, 2.617, 4.648], [-1.618, 5.864, 4.675], [1.594, 5.201, 6.518], [-1.615, 5.208, 6.516], [-4.837, 5.231, 6.514], [-8.123, 5.228, 6.54], [-4.838, 3.251, 6.529], [-1.589, 3.23, 6.532], [1.603, 3.221, 6.554], [-4.865, 8.472, 6.558], [-6.47, 5.853, 7.439], [-3.22, 2.589, 7.412], [-3.224, 5.878, 7.456], [-3.219, 7.856, 7.433], [-6.489, 7.831, 7.452], [-0.007, 5.832, 7.497], [-0.042, 0.585, 7.505], [-0.0, 2.57, 7.482], [-6.468, 5.257, 9.272], [-3.113, 3.291, 9.256], [-3.126, 5.263, 9.298], [-0.046, 5.15, 9.325], [3.11, 5.107, 9.329], [-3.196, 8.494, 9.33], [-6.531, 8.343, 9.392], [0.0, 3.174, 9.395], [-8.183, 5.755, 10.152], [-4.744, 2.819, 10.213], [-1.629, 2.477, 10.221], [-1.572, 6.039, 10.245], [-4.786, 5.82, 10.263], [-4.834, 7.83, 10.253], [-8.131, 7.72, 10.357], [1.537, 5.692, 10.386], [-7.963, 4.659, 11.71], [-4.247, 3.711, 11.962], [-4.78, 5.398, 12.052], [-1.67, 6.029, 12.155], [-1.705, 2.671, 12.171], [0.986, 5.439, 12.241], [-6.454, 5.848, 12.376], [1.285, 2.6, 12.384], [-4.379, 7.799, 12.762], [-2.844, 3.79, 13.131], [-0.318, 2.813, 13.279], [-7.412, 6.774, 13.508], [-3.112, 6.252, 13.987], [-0.659, 5.059, 14.075], [1.74, 3.798, 14.104], [-5.762, 9.823, 14.617], [-0.954, 7.271, 14.715], [1.524, 6.019, 14.732], [-3.248, 8.61, 14.776], [0.484, 1.659, 15.338], [-1.969, 2.995, 15.345], [-4.357, 4.286, 15.359], [-6.92, 5.544, 15.493], [-4.697, 6.547, 15.82], [-7.026, 7.827, 15.959], [0.228, 3.902, 15.975], [-2.201, 5.217, 15.982], [2.428, 4.815, 16.616], [-0.006, 6.142, 16.671], [-2.453, 7.428, 16.675], [-4.863, 8.743, 16.708], [-5.884, 4.456, 17.296], [-8.358, 5.76, 17.307], [-1.051, 1.847, 17.262], [-3.483, 3.16, 17.27], [-6.146, 6.693, 17.915], [1.134, 2.771, 17.927], [-1.284, 4.078, 17.93], [-3.715, 5.397, 17.926], [-3.964, 7.614, 18.576], [-6.395, 8.918, 18.572], [0.905, 4.998, 18.565], [-1.523, 6.303, 18.575], [-7.437, 4.625, 19.228], [-0.158, 0.701, 19.207], [-2.57, 2.003, 19.21], [-5.001, 3.309, 19.211], [-5.248, 5.55, 19.839], [-7.673, 6.857, 19.848], [-0.386, 2.933, 19.848], [-2.812, 4.239, 19.837], [-5.492, 7.78, 20.48], [1.793, 3.856, 20.489], [-0.616, 5.156, 20.492], [-3.049, 6.466, 20.477], [-3.287, 8.702, 21.132], [-5.741, 10.021, 21.148], [1.567, 6.085, 21.172], [-0.851, 7.385, 21.145]]}, "structure_relaxed_in_r2scan": {"lattice_angstrom": [[3.239, 5.226, 0.0], [-9.716, 5.226, 0.0], [-5.168, 0.823, 38.557]], "species": ["Co", "Co", "Co", "Co", "Al", "Al", "Al", "Al", "Co", "Co", "Co", "Co", "Al", "Al", "Al", "Al", "Co", "Co", "Co", "Co", "Al", "Al", "Al", "Zn", "O", "Zn", "O", "Al", "Zn", "O", "O", "Al", "O", "O", "O", "Zn", "Zn", "Zn", "Zn", "O", "O", "O", "O", "Zn", "O", "Zn", "Zn", "Zn", "O", "O", "Zn", "Zn", "O", "Zn", "O", "Zn", "O", "O", "O", "O", "Zn", "Zn", "Zn", "Zn", "Zn", "O", "Zn", "O", "Zn", "O", "Zn", "O", "Zn", "O", "Zn", "O", "Zn", "O", "Zn", "O", "Zn", "O", "Zn", "O", "Zn", "O", "Zn", "O", "Zn", "O", "Zn", "O", "Zn", "O", "Zn", "O", "Zn", "O", "Zn", "O", "Zn", "O", "Zn", "O", "Zn", "O", "Zn", "O", "Zn", "O", "Zn", "O", "Zn", "O", "Zn", "O", "Zn", "O", "Zn", "O", "Zn", "O", "Zn", "O", "Zn", "O", "Zn", "O", "Zn", "Zn", "Zn", "Zn", "O", "O", "O", "O", "O", "Zn", "O", "Zn", "Zn", "O", "O", "Zn", "Zn", "O", "Zn", "Zn", "Zn", "O", "O", "O", "O", "Zn", "Zn", "O", "O", "Zn", "Zn", "O", "Zn", "O", "Al", "Zn", "O", "Zn", "O", "O", "Zn", "Al", "Al", "Al", "Co", "Co", "Co", "Al", "Al", "Al", "Al", "Co", "Co", "Co", "Co", "Al", "Al", "Al", "Al", "Co", "Co", "Co", "Co", "Al", "Al", "Al", "Al", "Co", "Co", "Co", "Co", "Al", "Al", "Al", "Al", "Co", "Co", "Co", "Co", "Al", "Al", "Al", "Al", "Co", "Co", "Co", "Co", "Al", "Al", "Al", "Al"], "cartesian_positions_angstrom": [[0.832, 3.578, -16.808], [-1.608, 4.902, -16.803], [-6.441, 7.511, -16.789], [-4.023, 6.228, -16.786], [0.589, 5.81, -16.137], [-6.688, 9.746, -16.108], [-4.253, 8.452, -16.052], [-1.831, 7.162, -16.079], [-2.855, 2.824, -15.552], [-0.443, 1.517, -15.491], [-7.721, 5.457, -15.444], [-5.32, 4.181, -15.465], [-7.967, 7.672, -14.867], [-3.159, 5.036, -14.859], [-0.676, 3.73, -14.833], [-5.493, 6.432, -14.804], [-0.985, 5.937, -14.285], [1.492, 4.69, -14.246], [-5.828, 8.665, -14.159], [-3.266, 7.386, -14.061], [-2.229, 1.655, -13.511], [-6.922, 4.65, -13.289], [0.231, 0.632, -13.292], [-2.487, 5.827, -12.454], [-3.093, 2.83, -12.342], [-7.509, 8.577, -12.357], [-8.054, 5.662, -12.229], [-4.857, 3.04, -12.198], [-4.8, 7.61, -12.245], [-5.484, 4.719, -12.169], [-0.769, 1.896, -12.323], [-1.517, 3.423, -11.766], [1.688, 3.298, -10.408], [-4.874, 8.33, -10.365], [-4.874, 3.039, -10.31], [-8.102, 5.116, -10.378], [-4.944, 5.128, -10.294], [1.626, 5.216, -10.108], [-1.681, 5.431, -10.201], [-1.521, 3.332, -10.006], [0.052, 0.604, -9.372], [0.015, 5.885, -9.318], [-6.544, 5.783, -9.359], [-6.481, 7.755, -9.393], [-3.395, 5.785, -9.272], [-3.302, 7.77, -9.344], [0.159, 2.568, -9.344], [-3.233, 2.643, -9.299], [-6.473, 8.439, -7.534], [-3.242, 8.436, -7.494], [-6.452, 10.418, -7.473], [-6.488, 5.192, -7.475], [0.055, 3.219, -7.478], [-0.001, 5.194, -7.436], [-3.246, 3.214, -7.429], [-3.277, 5.187, -7.403], [-1.627, 5.83, -6.541], [1.641, 5.841, -6.558], [-8.095, 5.839, -6.538], [-4.898, 5.847, -6.517], [-1.586, 2.599, -6.554], [-4.866, 7.822, -6.548], [-1.638, 7.811, -6.524], [-8.059, 7.818, -6.524], [-1.619, 5.218, -4.656], [-1.616, 3.239, -4.684], [1.622, 5.234, -4.671], [1.624, 3.252, -4.674], [-4.863, 5.223, -4.652], [-4.861, 3.244, -4.67], [-8.096, 5.224, -4.661], [-4.86, 8.47, -4.685], [-3.239, 2.62, -3.74], [0.0, 5.866, -3.74], [0.0, 2.62, -3.74], [0.0, 0.64, -3.74], [-3.239, 7.846, -3.74], [-3.239, 5.866, -3.74], [-6.478, 7.846, -3.74], [-6.478, 5.866, -3.74], [0.0, 5.233, -1.87], [0.0, 3.253, -1.87], [0.0, 0.008, -1.87], [-6.478, 8.479, -1.87], [-3.239, 5.233, -1.87], [-3.239, 3.253, -1.87], [-6.478, 5.233, -1.87], [-3.239, 8.479, -1.87], [-1.619, 2.62, -0.935], [1.619, 5.866, -0.935], [1.619, 2.62, -0.935], [-8.097, 5.866, -0.935], [-4.858, 2.62, -0.935], [-1.619, 5.866, -0.935], [-4.858, 7.846, -0.935], [-4.858, 5.866, -0.935], [1.619, 5.233, 0.935], [1.619, 3.253, 0.935], [-8.097, 5.233, 0.935], [-4.858, 8.479, 0.935], [-1.619, 5.233, 0.935], [-1.619, 3.253, 0.935], [-4.858, 5.233, 0.935], [-4.858, 3.253, 0.935], [0.0, 2.62, 1.87], [0.0, 0.64, 1.87], [-6.478, 7.846, 1.87], [-6.478, 5.866, 1.87], [-3.239, 2.62, 1.87], [0.0, 5.866, 1.87], [-3.239, 7.846, 1.87], [-3.239, 5.866, 1.87], [0.0, 0.008, 3.74], [-6.478, 8.479, 3.74], [-6.478, 5.233, 3.74], [-3.239, 8.479, 3.74], [0.0, 5.233, 3.74], [0.0, 3.253, 3.74], [-3.239, 5.233, 3.74], [-3.239, 3.253, 3.74], [1.618, 2.613, 4.669], [-8.1, 5.858, 4.678], [-4.859, 7.852, 4.677], [-4.857, 5.872, 4.661], [-1.615, 2.614, 4.662], [1.616, 5.859, 4.671], [-4.858, 2.615, 4.66], [-1.618, 5.862, 4.669], [1.591, 5.202, 6.525], [-1.617, 5.21, 6.528], [-4.84, 5.23, 6.523], [-8.12, 5.23, 6.552], [-4.838, 3.252, 6.523], [-1.591, 3.234, 6.529], [1.6, 3.223, 6.548], [-4.868, 8.474, 6.555], [-6.469, 5.857, 7.434], [-3.221, 2.593, 7.434], [-3.227, 5.883, 7.446], [-3.219, 7.86, 7.457], [-6.491, 7.832, 7.473], [-0.01, 5.837, 7.491], [-0.046, 0.594, 7.485], [-0.002, 2.577, 7.505], [-6.469, 5.281, 9.298], [-3.114, 3.308, 9.253], [-3.142, 5.282, 9.314], [-0.057, 5.169, 9.349], [3.105, 5.115, 9.332], [-3.186, 8.517, 9.318], [-6.54, 8.355, 9.386], [-0.006, 3.195, 9.391], [-8.196, 5.779, 10.122], [-4.748, 2.836, 10.246], [-1.631, 2.499, 10.244], [-1.586, 6.065, 10.234], [-4.79, 5.863, 10.256], [-4.826, 7.876, 10.286], [-8.137, 7.735, 10.385], [1.537, 5.711, 10.371], [-8.017, 4.698, 11.726], [-4.226, 3.758, 11.941], [-4.783, 5.432, 12.061], [-1.652, 6.018, 12.179], [-1.703, 2.679, 12.174], [0.981, 5.462, 12.253], [-6.478, 5.854, 12.333], [1.267, 2.57, 12.374], [-4.388, 7.836, 12.774], [-2.841, 3.806, 13.15], [-0.316, 2.818, 13.296], [-7.397, 6.784, 13.508], [-3.144, 6.262, 13.988], [-0.64, 5.047, 14.075], [1.767, 3.807, 14.08], [-5.732, 9.796, 14.599], [-0.953, 7.254, 14.715], [1.532, 6.007, 14.743], [-3.244, 8.595, 14.803], [0.495, 1.641, 15.327], [-1.972, 2.988, 15.328], [-4.351, 4.267, 15.357], [-6.905, 5.533, 15.475], [-4.695, 6.529, 15.828], [-7.02, 7.818, 15.948], [0.235, 3.888, 15.964], [-2.2, 5.206, 15.965], [2.447, 4.809, 16.611], [-0.004, 6.132, 16.654], [-2.449, 7.412, 16.672], [-4.861, 8.73, 16.705], [-5.885, 4.446, 17.296], [-8.344, 5.751, 17.304], [-1.046, 1.84, 17.252], [-3.481, 3.152, 17.267], [-6.144, 6.687, 17.914], [1.143, 2.766, 17.915], [-1.285, 4.07, 17.922], [-3.716, 5.39, 17.917], [-3.962, 7.61, 18.58], [-6.386, 8.913, 18.573], [0.906, 4.994, 18.559], [-1.522, 6.295, 18.579], [-7.432, 4.624, 19.234], [-0.154, 0.698, 19.205], [-2.569, 1.999, 19.208], [-5.0, 3.303, 19.215], [-5.243, 5.546, 19.845], [-7.669, 6.857, 19.851], [-0.383, 2.933, 19.848], [-2.813, 4.237, 19.846], [-5.492, 7.777, 20.481], [1.798, 3.858, 20.489], [-0.614, 5.156, 20.5], [-3.048, 6.464, 20.486], [-3.289, 8.7, 21.148], [-5.737, 10.018, 21.156], [1.569, 6.087, 21.176], [-0.854, 7.385, 21.159]]}}, {"contact_face": "(110)", "contact_strains_percent": [6.8, -6.4], "area_angstrom2": 33.8, "formula": "Al20Co16O34Zn29", "electron_barrier_eV": -0.12, "hole_barrier_eV": 2.62, "interface_energy_J_per_m2": -1.65, "rough_electron_barriers_at_the_semiconductors_upper_and_lower_faces_from_the_field_in_its_middle_eV": [-0.28, 0.05], "k_mesh": [6, 4, 1], "largest_force_eV_per_angstrom": 0.075, "relaxation_settled": true, "thickest_mixed_layer_angstrom": 0.9, "contact_atoms": 36, "contact_atoms_over_3.6_angstrom_from_the_semiconductors": 18, "structure_from_the_learned_potential": {"lattice_angstrom": [[0.0, 5.226, 0.0], [-6.478, 0.0, 0.0], [0.451, -1.037, 34.774]], "species": ["Co", "Co", "Al", "Al", "Al", "Co", "Co", "Al", "O", "Al", "Al", "O", "Zn", "O", "O", "Zn", "Zn", "O", "Zn", "O", "O", "O", "Zn", "Zn", "O", "O", "Zn", "Zn", "Zn", "O", "Zn", "O", "Zn", "O", "Zn", "O", "Zn", "O", "Zn", "O", "Zn", "O", "Zn", "O", "Zn", "O", "Zn", "O", "Zn", "O", "Zn", "O", "Zn", "O", "Zn", "O", "Zn", "O", "Zn", "O", "Zn", "Zn", "O", "O", "Zn", "O", "Zn", "O", "O", "Al", "O", "Zn", "O", "Al", "O", "Al", "Al", "Co", "Al", "Co", "Co", "Al", "Al", "Al", "Co", "Co", "Co", "Al", "Al", "Al", "Co", "Co", "Co", "Al", "Al", "Al", "Co", "Co", "Co"], "cartesian_positions_angstrom": [[-2.617, 0.864, -14.784], [-4.806, 4.42, -14.633], [-4.754, 1.732, -14.601], [-0.505, 5.218, -14.508], [-2.63, 3.467, -14.481], [-0.427, 2.628, -14.377], [-5.72, 0.84, -12.681], [-3.437, 0.159, -12.657], [-3.111, 3.511, -12.479], [-4.967, 3.083, -12.182], [-1.558, 2.548, -12.077], [-2.067, 0.878, -11.782], [-4.958, 0.186, -10.436], [-1.513, 3.211, -10.371], [-4.859, 3.273, -10.368], [-1.653, 5.193, -10.097], [-3.239, 2.592, -9.391], [-3.344, 0.614, -9.298], [-6.412, 2.603, -9.32], [-0.025, 0.626, -9.273], [-3.225, 3.226, -7.536], [-6.466, 3.234, -7.485], [-3.274, 5.211, -7.437], [-6.476, 5.214, -7.405], [-1.642, 0.619, -6.538], [-4.866, 0.634, -6.508], [-1.62, 2.601, -6.547], [-4.837, 2.611, -6.54], [-4.858, -0.001, -4.638], [-4.854, 3.247, -4.686], [-1.621, 0.001, -4.654], [-1.62, 3.245, -4.692], [0.0, 2.62, -3.74], [0.0, 0.64, -3.74], [-3.239, 2.62, -3.74], [-3.239, 0.64, -3.74], [-3.239, 0.008, -1.87], [-3.239, 3.253, -1.87], [0.0, 0.008, -1.87], [0.0, 3.253, -1.87], [-4.858, 2.62, -0.935], [-4.858, 0.64, -0.935], [-1.619, 2.62, -0.935], [-1.619, 0.64, -0.935], [-1.619, 0.008, 0.935], [-1.619, 3.253, 0.935], [-4.858, 0.008, 0.935], [-4.858, 3.253, 0.935], [-3.239, 2.62, 1.87], [-3.239, 0.64, 1.87], [0.0, 2.62, 1.87], [0.0, 0.64, 1.87], [0.0, 0.008, 3.74], [0.0, 3.253, 3.74], [-3.239, 0.008, 3.74], [-3.239, 3.253, 3.74], [-1.616, 2.625, 4.651], [-1.62, 0.641, 4.693], [-4.862, 2.608, 4.636], [-4.855, 0.626, 4.704], [-1.573, 5.227, 6.527], [-4.892, 5.21, 6.55], [-4.882, 3.234, 6.499], [-1.608, 3.246, 6.545], [-3.245, 2.622, 7.388], [-0.002, 0.639, 7.532], [-0.008, 2.633, 7.514], [-3.208, 0.613, 7.548], [-3.523, 3.478, 9.128], [-3.24, 5.214, 9.231], [-6.289, 3.295, 9.332], [-0.112, 5.237, 9.407], [-4.631, 0.884, 9.994], [-4.81, 2.737, 10.118], [-1.848, 0.39, 10.2], [-4.341, 0.652, 11.968], [-2.166, 2.49, 12.105], [-2.073, 5.103, 12.127], [-6.443, 4.116, 12.193], [-6.481, 1.587, 12.354], [-4.311, 3.297, 12.35], [-5.401, 2.448, 14.234], [-3.219, 4.254, 14.184], [-1.088, 0.704, 14.199], [-5.387, 5.077, 14.213], [-3.242, 1.584, 14.179], [-1.091, 3.349, 14.221], [-4.317, 0.729, 16.193], [-2.165, 2.461, 16.186], [-6.478, 4.206, 16.198], [-4.32, 3.336, 16.198], [-2.155, 5.082, 16.212], [-6.482, 1.6, 16.209], [-3.254, 4.182, 18.164], [-1.045, 0.78, 18.22], [-5.409, 2.45, 18.237], [-3.237, 1.614, 18.189], [-1.075, 3.326, 18.198], [-5.409, 5.074, 18.166]]}, "structure_relaxed_in_r2scan": {"lattice_angstrom": [[0.0, 5.226, 0.0], [-6.478, 0.0, 0.0], [0.438, -1.045, 34.796]], "species": ["Co", "Co", "Al", "Al", "Al", "Co", "Co", "Al", "O", "Al", "Al", "O", "Zn", "O", "O", "Zn", "Zn", "O", "Zn", "O", "O", "O", "Zn", "Zn", "O", "O", "Zn", "Zn", "Zn", "O", "Zn", "O", "Zn", "O", "Zn", "O", "Zn", "O", "Zn", "O", "Zn", "O", "Zn", "O", "Zn", "O", "Zn", "O", "Zn", "O", "Zn", "O", "Zn", "O", "Zn", "O", "Zn", "O", "Zn", "O", "Zn", "Zn", "O", "O", "Zn", "O", "Zn", "O", "O", "Al", "O", "Zn", "O", "Al", "O", "Al", "Al", "Co", "Al", "Co", "Co", "Al", "Al", "Al", "Co", "Co", "Co", "Al", "Al", "Al", "Co", "Co", "Co", "Al", "Al", "Al", "Co", "Co", "Co"], "cartesian_positions_angstrom": [[-2.602, 0.888, -14.779], [-4.791, 4.434, -14.637], [-4.732, 1.753, -14.618], [-0.502, 5.231, -14.529], [-2.615, 3.481, -14.482], [-0.409, 2.639, -14.349], [-5.7, 0.856, -12.708], [-3.434, 0.179, -12.676], [-3.108, 3.539, -12.483], [-4.959, 3.089, -12.188], [-1.57, 2.536, -12.086], [-2.108, 0.892, -11.74], [-4.952, 0.212, -10.461], [-1.531, 3.219, -10.367], [-4.862, 3.304, -10.364], [-1.661, 5.197, -10.099], [-3.243, 2.6, -9.414], [-3.353, 0.63, -9.276], [-6.413, 2.608, -9.348], [-0.026, 0.633, -9.273], [-3.231, 3.228, -7.527], [-6.468, 3.234, -7.482], [-3.279, 5.213, -7.448], [-6.473, 5.215, -7.43], [-1.64, 0.62, -6.53], [-4.873, 0.634, -6.496], [-1.622, 2.6, -6.563], [-4.84, 2.608, -6.553], [-4.858, -0.004, -4.649], [-4.856, 3.244, -4.677], [-1.621, -0.001, -4.67], [-1.62, 3.242, -4.684], [0.0, 2.62, -3.74], [0.0, 0.64, -3.74], [-3.239, 2.62, -3.74], [-3.239, 0.64, -3.74], [-3.239, 0.008, -1.87], [-3.239, 3.253, -1.87], [0.0, 0.008, -1.87], [0.0, 3.253, -1.87], [-4.858, 2.62, -0.935], [-4.858, 0.64, -0.935], [-1.619, 2.62, -0.935], [-1.619, 0.64, -0.935], [-1.619, 0.008, 0.935], [-1.619, 3.253, 0.935], [-4.858, 0.008, 0.935], [-4.858, 3.253, 0.935], [-3.239, 2.62, 1.87], [-3.239, 0.64, 1.87], [0.0, 2.62, 1.87], [0.0, 0.64, 1.87], [0.0, 0.008, 3.74], [0.0, 3.253, 3.74], [-3.239, 0.008, 3.74], [-3.239, 3.253, 3.74], [-1.616, 2.62, 4.666], [-1.621, 0.636, 4.682], [-4.862, 2.602, 4.647], [-4.854, 0.622, 4.69], [-1.576, 5.22, 6.539], [-4.882, 5.198, 6.558], [-4.874, 3.23, 6.482], [-1.61, 3.24, 6.535], [-3.242, 2.614, 7.41], [0.004, 0.634, 7.504], [-0.002, 2.622, 7.517], [-3.21, 0.608, 7.542], [-3.534, 3.488, 9.114], [-3.246, 5.217, 9.24], [-6.266, 3.288, 9.306], [-0.088, 5.229, 9.407], [-4.643, 0.886, 9.981], [-4.804, 2.747, 10.138], [-1.827, 0.379, 10.161], [-4.352, 0.668, 11.987], [-2.186, 2.528, 12.124], [-2.061, 5.153, 12.126], [-6.442, 4.14, 12.231], [-6.488, 1.625, 12.379], [-4.337, 3.283, 12.362], [-5.406, 2.456, 14.267], [-3.226, 4.268, 14.178], [-1.091, 0.724, 14.22], [-5.393, 5.093, 14.226], [-3.242, 1.594, 14.187], [-1.096, 3.367, 14.233], [-4.318, 0.738, 16.211], [-2.167, 2.471, 16.2], [-6.481, 4.217, 16.22], [-4.322, 3.349, 16.21], [-2.159, 5.09, 16.221], [-6.483, 1.608, 16.228], [-3.252, 4.19, 18.177], [-1.052, 0.789, 18.233], [-5.412, 2.459, 18.257], [-3.239, 1.626, 18.199], [-1.077, 3.33, 18.217], [-5.411, 5.086, 18.196]]}}], "notes_on_the_results": {"notes": ["in cell 3 one or more of the contact's atoms have at least four O neighbours, as in their oxide, which the mixed layer's thickness can miss; the barrier is that of this reacted interface", "in cell 3 the two interfaces together hold much more O than the semiconductor's formula gives, as the search could add and remove atoms; a real contact with less O to draw on could have another barrier", "at electron barriers under 0.37 eV the Fermi level is inside r²SCAN's own conduction band, whose electrons may hold the barrier up", "in 1 of its 3 cells the two crystals have mixed, so the interface isn't abrupt: the barrier there is that of the mixed layer found, and not of the contact's own crystal and face, and the interface energy includes the heat of that reaction, as far as this thin cell and short search let it go", "the search could add or remove atoms at the chemical potentials given, as if from a reservoir, and the interface energy includes what that gained; had the two crystals been their only source, with pure elements left over, the same cells would give 0.92 J/m², or less if those elements reacted in turn"]}, "run_times": ["structure search with the learned potential PET-MAD, 3 runs (99 to 219 atoms): 597 to 1,291 s each on 16 vCPUs (AMD EPYC).", "r²SCAN relaxation in our DFT code, 3 runs (99 to 219 atoms): 144 to 420 s each on 16 vCPUs (Intel Xeon).", "r²SCAN single point in our DFT code (157 atoms): 452 s on 16 vCPUs (AMD EPYC).", "r²SCAN single point in our DFT code, 2 runs (99 to 219 atoms): 81 to 188 s each on 16 vCPUs (AMD EPYC)."]}